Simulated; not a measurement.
{"material": "Ru on InGaP₂(001)", "family": "semiconductors under one contact", "design": {"semiconductor": "InGaP2", "face": "(001)", "contact": "Ru"}, "name": "Ru on InGaP₂(001)", "semiconductor": "InGaP2", "semiconductor_face": "(001)", "contact": "Ru", "contact_structure": "hcp", "contact_space_group": "P6_3/mmc", "spin": "none, so any magnetic order is left out", "terminating_element": null, "segregated_element": null, "method": "Periodic cells of alternating semiconductor and contact, each with two interfaces and its own orientation of the contact, which takes the strain. The learned potential PET-MAD chose each cell's endings and arrangement. Our DFT code then relaxed all but the semiconductor's middle in r²SCAN (PAW, 480 eV). A barrier joins r²SCAN's Fermi level to the bulk's HSE06 band edges through the electrostatic potential in that middle, with spin–orbit coupling in the valence edge. It and the interface energy are means of the cell's two interfaces. The interface energy is against the bulk semiconductor and the strained contact, whose strain energy is the learned potential's, at the chemical potentials given, which are in the middle of any range that is left free, and against the pure element for any added atoms. That with no reservoir has each cell at the potentials that favour it least, of those that the two crystals allow with the difference between the two mixed elements held as given. A relaxation has settled once its forces are under 0.12 eV/Å and the next step promises under 0.03 eV, or once they are under 0.35 eV/Å and two steps have gained under 0.03 eV.", "check_against_measurements": {"summary": "The calculated electron barriers were compared with 84 published values, for cleanly laid metals and a few silicides on 16 semiconductors, and their difference between two semiconductors under one contact was 0.42 eV off (root mean square), or 0.38 eV without two partly finished cases. Diamond, SiC, GaN and ZnO were then set aside, as their barriers had been 0.6 to 1.2 eV off in separate checks of changing the contact, and on the other eleven it was 0.30 eV off, against 0.58 eV for predicting none, with barriers that were 0.16 eV too low on average, and nearly 0.4 eV on ZnS, ZnTe and CdTe. The difference between two contacts on one III–V crystal was worse than predicting none, and so was that between two nitrides or other such compounds on Si or Ge. On Ge, counting a later comparison, six of the seven contacts that were calculated under 0.35 eV measure 0.49 to 0.60. The ordered alloys, InAs, GaSb, AlSb, AlP, BP, BAs, BeTe, CdSe, the polar faces of CdS, compound contacts on any of these but Si and Ge, hole barriers, interface energies and the effect of changing the face are unchecked.", "properties": {"electron barrier": {"bar": "missed, with an error in a change of 0.42 eV, against a bar of 0.40 and 1.50 for predicting no change, once two partly finished cases are counted", "least_change_taken_as_resolved": "0.45 eV"}}, "failed": {"a barrier's change between two contacts on one III–V crystal": "an error in a change of 0.22 eV, against a bar of 0.40 and 0.17 for predicting no change", "a barrier's change between two nitrides or other such compounds on Si or Ge": "an error in a change of 0.36 eV, against a bar of 0.40 and 0.26 for predicting no change"}}, "notes": ["every interface is clean and at 0 K; the search lets the outer 3 to 4 Å of each crystal mix, which for a reactive metal can take up most or all of the contact, as that may be only 11 Å thick", "the search is short and can miss the lowest arrangement, and the barriers have no image lowering or band bending", "the k-mesh is shifted to leave out the zone's centre, so states at a band's very edge aren't sampled; a negative barrier means that the Fermi level lies in the band, and its size is rough", "VASP supplied the band edges' small steps from the k-mesh to the true extrema, and the spin–orbit shift", "the two mixed elements' chemical potentials differ as the energies of formation of InP and GaP do, or as nearly as the contact allows", "InGaP₂ is an ordered crystal, which stands for the alloy with equal parts"], "caution": "Some of these results are doubtful; see the notes after them.", "electron_barrier_eV": 0.93, "hole_barrier_eV": 0.8, "hse06_band_gap_eV": 1.73, "interface_energy_J_per_m2": 0.63, "interface_energy_with_no_reservoir_J_per_m2": 0.8, "values_are": "means over the cells", "cells_without_a_result": 0, "barrier_standard_error_eV": 0.09, "barrier_standard_error_is": "from the difference between a cell's two interfaces", "chemical_potentials_against_the_elements_eV": {"In": -0.35, "Ga": -0.64, "P": -0.35, "Ru": 0.0}, "cells": [{"contact_face": "(10-10)", "contact_strains_percent": [4.7, -0.4], "area_angstrom2": 48.0, "formula": "Ga12In13P29Ru44", "electron_barrier_eV": 0.8, "hole_barrier_eV": 0.93, "interface_energy_J_per_m2": 0.65, "k_mesh": [6, 4, 1], "largest_force_eV_per_angstrom": 0.074, "relaxation_settled": true, "thickest_mixed_layer_angstrom": 0.7, "contact_atoms": 44, "contact_atoms_over_3.6_angstrom_from_the_semiconductors": 24, "structure_from_the_learned_potential": {"lattice_angstrom": [[4.002, 4.002, 0.0], [-8.004, 4.002, 0.0], [3.174, -0.875, 37.272]], "species": ["Ru", "Ru", "Ru", "Ru", "Ru", "Ru", "Ru", "Ru", "Ru", "Ru", "P", "In", "P", "Ru", "P", "P", "In", "In", "In", "P", "P", "P", "Ga", "Ga", "Ga", "P", "P", "P", "In", "In", "In", "P", "P", "P", "Ga", "Ga", "Ga", "P", "P", "P", "In", "In", "In", "P", "P", "P", "Ga", "Ga", "Ga", "P", "P", "P", "In", "In", "In", "P", "P", "P", "Ga", "Ga", "Ga", "P", "Ru", "P", "P", "P", "Ru", "Ru", "Ru", "Ru", "Ru", "Ru", "Ru", "Ru", "Ru", "Ru", "Ru", "Ru", "Ru", "Ru", "Ru", "Ru", "Ru", "Ru", "Ru", "Ru", "Ru", "Ru", "Ru", "Ru", "Ru", "Ru", "Ru", "Ru", "Ru", "Ru", "Ru", "Ru"], "cartesian_positions_angstrom": [[-3.981, 2.102, -15.133], [-1.947, 4.083, -15.07], [3.007, 3.128, -14.923], [1.028, 1.068, -14.932], [-2.41, 6.542, -14.269], [-4.444, 4.534, -14.259], [-1.568, 1.666, -14.12], [0.501, 3.713, -14.083], [-7.905, 4.07, -12.603], [-5.932, 6.031, -12.455], [-3.603, 5.702, -12.45], [-4.156, 2.294, -12.416], [-0.28, 2.429, -12.337], [-1.961, 4.066, -12.205], [1.868, 4.327, -12.1], [-6.034, 3.948, -11.309], [-2.093, 2.338, -10.015], [-1.939, 5.534, -9.882], [-5.99, 6.025, -9.742], [-0.089, 2.034, -8.38], [-3.932, 6.003, -8.327], [0.018, 5.99, -8.314], [-4.026, 4.001, -7.011], [0.012, 0.025, -7.047], [0.019, 3.995, -7.009], [-6.014, 4.01, -5.716], [2.02, 3.994, -5.723], [-2.0, 4.002, -5.721], [-2.001, 6.003, -4.164], [2.001, 2.001, -4.164], [-2.001, 2.001, -4.164], [-4.002, 2.001, -2.616], [-4.002, 6.003, -2.616], [0.0, 2.001, -2.616], [-4.002, 4.002, -1.308], [0.0, 0.0, -1.308], [0.0, 4.002, -1.308], [-6.003, 4.002, 0.0], [2.001, 4.002, 0.0], [-2.001, 4.002, 0.0], [-2.001, 6.003, 1.549], [2.001, 2.001, 1.549], [-2.001, 2.001, 1.549], [-4.002, 2.001, 3.098], [-4.002, 6.003, 3.098], [0.0, 2.001, 3.098], [-4.002, 4.002, 4.406], [0.0, 0.0, 4.406], [0.0, 4.002, 4.406], [-6.011, 3.967, 5.697], [1.997, 4.053, 5.731], [-1.988, 3.987, 5.722], [1.993, 1.996, 7.176], [-1.925, 5.984, 7.277], [-2.035, 2.039, 7.352], [-4.008, 5.857, 8.691], [0.044, 1.929, 8.812], [-4.015, 2.06, 8.926], [3.779, 3.84, 9.806], [-4.003, 4.069, 10.225], [-0.273, 2.876, 10.939], [1.996, 4.628, 11.179], [-0.023, 5.582, 11.218], [-1.982, 4.482, 11.554], [-5.39, 5.635, 11.881], [-7.228, 3.69, 11.96], [1.196, 3.287, 12.905], [-3.84, 4.072, 12.932], [-0.764, 1.204, 13.03], [-1.799, 6.246, 13.107], [-4.35, 6.661, 13.77], [-1.325, 3.697, 13.792], [-6.278, 4.778, 13.843], [-3.29, 1.726, 13.851], [-2.843, 5.195, 15.348], [2.218, 4.215, 15.35], [-4.78, 3.255, 15.386], [0.206, 2.228, 15.393], [-0.301, 4.724, 16.056], [-2.284, 2.732, 16.094], [-7.307, 3.701, 16.13], [-5.3, 5.731, 16.154], [-1.806, 6.201, 17.655], [-0.805, 1.218, 17.647], [-3.785, 4.223, 17.689], [1.2, 3.238, 17.652], [-3.316, 1.715, 18.416], [-6.3, 4.713, 18.432], [-1.286, 3.728, 18.423], [-4.297, 6.725, 18.442], [-4.816, 3.211, 20.011], [0.224, 2.231, 19.98], [-2.79, 5.234, 20.002], [2.185, 4.205, 19.977], [-2.32, 2.742, 20.666], [-5.272, 5.709, 20.738], [-0.318, 4.727, 20.768], [-7.293, 3.704, 20.728]]}, "structure_relaxed_in_r2scan": {"lattice_angstrom": [[4.002, 4.002, 0.0], [-8.004, 4.002, 0.0], [3.154, -0.802, 37.245]], "species": ["Ru", "Ru", "Ru", "Ru", "Ru", "Ru", "Ru", "Ru", "Ru", "Ru", "P", "In", "P", "Ru", "P", "P", "In", "In", "In", "P", "P", "P", "Ga", "Ga", "Ga", "P", "P", "P", "In", "In", "In", "P", "P", "P", "Ga", "Ga", "Ga", "P", "P", "P", "In", "In", "In", "P", "P", "P", "Ga", "Ga", "Ga", "P", "P", "P", "In", "In", "In", "P", "P", "P", "Ga", "Ga", "Ga", "P", "Ru", "P", "P", "P", "Ru", "Ru", "Ru", "Ru", "Ru", "Ru", "Ru", "Ru", "Ru", "Ru", "Ru", "Ru", "Ru", "Ru", "Ru", "Ru", "Ru", "Ru", "Ru", "Ru", "Ru", "Ru", "Ru", "Ru", "Ru", "Ru", "Ru", "Ru", "Ru", "Ru", "Ru", "Ru"], "cartesian_positions_angstrom": [[-3.953, 2.073, -15.102], [-1.951, 4.04, -15.059], [3.012, 3.092, -14.905], [1.031, 1.046, -14.908], [-2.41, 6.489, -14.279], [-4.423, 4.509, -14.258], [-1.516, 1.601, -14.125], [0.513, 3.649, -14.093], [-7.883, 4.032, -12.578], [-5.902, 6.02, -12.441], [-3.605, 5.683, -12.47], [-4.21, 2.335, -12.4], [-0.26, 2.389, -12.312], [-1.976, 4.071, -12.248], [1.868, 4.31, -12.129], [-6.092, 3.986, -11.163], [-2.075, 2.334, -10.055], [-1.956, 5.542, -9.907], [-6.005, 6.071, -9.702], [-0.112, 2.05, -8.361], [-3.928, 6.016, -8.313], [0.02, 5.99, -8.346], [-4.028, 3.999, -7.025], [0.012, 0.032, -7.039], [0.008, 4.016, -7.011], [-6.012, 4.012, -5.712], [2.013, 3.996, -5.72], [-2.009, 4.006, -5.717], [-2.001, 6.003, -4.164], [2.001, 2.001, -4.164], [-2.001, 2.001, -4.164], [-4.002, 2.001, -2.616], [-4.002, 6.003, -2.616], [0.0, 2.001, -2.616], [-4.002, 4.002, -1.308], [0.0, 0.0, -1.308], [0.0, 4.002, -1.308], [-6.003, 4.002, 0.0], [2.001, 4.002, 0.0], [-2.001, 4.002, 0.0], [-2.001, 6.003, 1.549], [2.001, 2.001, 1.549], [-2.001, 2.001, 1.549], [-4.002, 2.001, 3.098], [-4.002, 6.003, 3.098], [0.0, 2.001, 3.098], [-4.002, 4.002, 4.406], [0.0, 0.0, 4.406], [0.0, 4.002, 4.406], [-6.01, 3.949, 5.697], [2.003, 4.026, 5.73], [-1.988, 3.969, 5.719], [2.027, 1.968, 7.188], [-1.913, 5.96, 7.28], [-2.022, 2.009, 7.35], [-3.98, 5.802, 8.722], [0.066, 1.898, 8.8], [-3.998, 2.037, 8.927], [3.773, 3.808, 9.791], [-4.001, 3.993, 10.253], [-0.268, 2.86, 10.923], [2.025, 4.615, 11.192], [-0.031, 5.47, 11.232], [-2.011, 4.489, 11.645], [-5.414, 5.707, 11.883], [-7.238, 3.72, 11.978], [1.129, 3.35, 12.927], [-3.908, 4.126, 12.918], [-0.778, 1.289, 13.006], [-1.804, 6.301, 13.128], [-4.365, 6.71, 13.748], [-1.37, 3.725, 13.792], [-6.301, 4.828, 13.837], [-3.284, 1.788, 13.836], [-2.865, 5.229, 15.342], [2.206, 4.263, 15.348], [-4.779, 3.313, 15.368], [0.205, 2.272, 15.382], [-0.306, 4.772, 16.036], [-2.29, 2.769, 16.098], [-7.318, 3.746, 16.111], [-5.303, 5.781, 16.141], [-1.813, 6.246, 17.645], [-0.813, 1.259, 17.647], [-3.795, 4.267, 17.68], [1.193, 3.274, 17.644], [-3.33, 1.75, 18.407], [-6.314, 4.743, 18.417], [-1.292, 3.778, 18.408], [-4.293, 6.772, 18.427], [-4.819, 3.252, 20.006], [0.208, 2.255, 19.966], [-2.803, 5.266, 19.991], [2.199, 4.254, 19.966], [-2.321, 2.777, 20.665], [-5.286, 5.756, 20.713], [-0.329, 4.758, 20.731], [-7.295, 3.736, 20.711]]}}, {"contact_face": "(0001)", "contact_strains_percent": [2.5, -1.3], "area_angstrom2": 96.1, "formula": "Ga21In24P50Ru118", "electron_barrier_eV": 0.97, "hole_barrier_eV": 0.76, "interface_energy_J_per_m2": 0.87, "rough_electron_barriers_at_the_semiconductors_upper_and_lower_faces_from_the_field_in_its_middle_eV": [0.67, 1.28], "depth_of_the_deepest_atom_whose_bonding_differs_from_the_bulks_angstrom": 4.2, "k_mesh": [4, 2, 1], "largest_force_eV_per_angstrom": 0.064, "relaxation_settled": true, "thickest_mixed_layer_angstrom": 0.7, "contact_atoms": 118, "contact_atoms_over_3.6_angstrom_from_the_semiconductors": 79, "structure_from_the_learned_potential": {"lattice_angstrom": [[-8.004, 0.0, 0.0], [-4.002, -12.006, 0.0], [3.494, 2.666, 38.693]], "species": ["Ru", "Ru", "Ru", "Ru", "Ru", "Ru", "Ru", "Ru", "Ru", "Ru", "Ru", "Ru", "Ru", "Ru", "Ru", "P", "P", "P", "Ru", "Ru", "Ru", "Ru", "Ru", "Ru", "Ru", "Ru", "Ru", "Ru", "Ru", "Ru", "Ru", "P", "P", "P", "P", "In", "In", "In", "In", "In", "In", "P", "P", "P", "P", "P", "P", "Ga", "Ga", "Ga", "Ga", "Ga", "Ga", "P", "P", "P", "P", "P", "P", "In", "In", "In", "In", "In", "In", "P", "P", "P", "P", "P", "P", "Ga", "Ga", "Ga", "Ga", "Ga", "Ga", "P", "P", "P", "P", "P", "P", "In", "In", "In", "In", "In", "In", "P", "P", "P", "P", "P", "P", "Ga", "Ga", "Ga", "Ga", "Ga", "Ga", "P", "P", "P", "P", "P", "P", "In", "In", "In", "In", "In", "In", "Ga", "Ga", "Ga", "P", "P", "P", "P", "P", "P", "P", "Ru", "Ru", "Ru", "Ru", "Ru", "Ru", "Ru", "Ru", "Ru", "Ru", "Ru", "Ru", "Ru", "Ru", "Ru", "Ru", "Ru", "Ru", "Ru", "Ru", "Ru", "Ru", "Ru", "Ru", "Ru", "Ru", "Ru", "Ru", "Ru", "Ru", "Ru", "Ru", "Ru", "Ru", "Ru", "Ru", "Ru", "Ru", "Ru", "Ru", "Ru", "Ru", "Ru", "Ru", "Ru", "Ru", "Ru", "Ru", "Ru", "Ru", "Ru", "Ru", "Ru", "Ru", "Ru", "Ru", "Ru", "Ru", "Ru", "Ru", "Ru", "Ru", "Ru", "Ru", "Ru", "Ru", "Ru", "Ru", "Ru", "Ru", "Ru", "Ru", "Ru", "Ru", "Ru", "Ru", "Ru", "Ru", "Ru", "Ru", "Ru", "Ru", "Ru", "Ru", "Ru", "Ru", "Ru", "Ru", "Ru", "Ru"], "cartesian_positions_angstrom": [[-1.999, -3.985, -14.791], [-6.001, -1.727, -14.756], [-4.708, -8.869, -14.757], [-7.294, -8.87, -14.756], [-3.318, -6.487, -14.691], [-8.683, -6.488, -14.691], [-10.003, -8.845, -14.687], [-3.341, -1.653, -14.71], [-0.657, -1.653, -14.709], [-6.0, -6.469, -14.666], [-11.329, -11.265, -14.692], [-4.672, -4.076, -14.679], [-8.679, -11.266, -14.692], [-7.329, -4.076, -14.678], [-6.002, -11.324, -14.689], [-2.0, -5.171, -12.822], [-3.744, -8.481, -12.707], [-8.245, -8.469, -12.703], [-7.294, -0.812, -12.63], [-4.706, -0.812, -12.632], [-3.316, -3.221, -12.594], [-7.309, -10.559, -12.58], [-4.694, -10.562, -12.58], [-8.683, -3.223, -12.592], [-10.004, -10.343, -12.544], [-7.394, -5.699, -12.533], [-4.605, -5.698, -12.533], [-5.999, -3.314, -12.452], [-5.995, -8.034, -12.425], [-2.0, -0.916, -12.36], [-10.001, -7.291, -12.142], [-7.516, -4.127, -10.876], [-4.48, -4.127, -10.876], [-7.572, -11.993, -10.833], [-0.428, 0.012, -10.832], [-6.003, -1.722, -10.117], [-6.003, -6.533, -10.066], [-6.01, -9.564, -10.052], [-2.001, -2.342, -10.02], [-10.012, -9.72, -9.943], [-10.01, -6.466, -9.667], [-7.984, -2.008, -8.387], [-4.023, -2.007, -8.387], [-7.986, -9.911, -8.358], [-4.03, -9.912, -8.36], [-7.926, -6.056, -8.293], [-4.084, -6.053, -8.291], [-7.996, -8.008, -6.953], [-7.965, -3.997, -7.05], [-4.012, -8.007, -6.955], [-4.035, -3.995, -7.048], [-7.982, -11.981, -7.091], [-0.016, 0.024, -7.091], [-10.006, -8.007, -5.678], [-1.998, -4.004, -5.75], [-6.003, -8.01, -5.663], [-6.001, -4.002, -5.701], [-10.002, -12.0, -5.758], [-6.0, -11.998, -5.738], [-10.005, -10.005, -4.164], [-2.001, -6.003, -4.164], [-6.003, -10.005, -4.164], [-6.003, -6.003, -4.164], [-6.003, -2.001, -4.164], [-2.001, -2.001, -4.164], [-8.004, -10.005, -2.616], [-8.004, -6.003, -2.616], [-4.002, -10.005, -2.616], [-4.002, -6.003, -2.616], [-4.002, -2.001, -2.616], [-8.004, -2.001, -2.616], [-8.004, -8.004, -1.308], [-8.004, -4.002, -1.308], [-4.002, -8.004, -1.308], [-4.002, -4.002, -1.308], [-8.004, -12.006, -1.308], [0.0, 0.0, -1.308], [-10.005, -8.004, 0.0], [-2.001, -4.002, 0.0], [-6.003, -8.004, 0.0], [-6.003, -4.002, 0.0], [-10.005, -12.006, 0.0], [-6.003, -12.006, 0.0], [-10.005, -10.005, 1.549], [-2.001, -6.003, 1.549], [-6.003, -10.005, 1.549], [-6.003, -6.003, 1.549], [-6.003, -2.001, 1.549], [-2.001, -2.001, 1.549], [-8.004, -10.005, 3.098], [-8.004, -6.003, 3.098], [-4.002, -10.005, 3.098], [-4.002, -6.003, 3.098], [-4.002, -2.001, 3.098], [-8.004, -2.001, 3.098], [-8.004, -8.004, 4.406], [-8.004, -4.002, 4.406], [-4.002, -8.004, 4.406], [-4.002, -4.002, 4.406], [-8.004, -12.006, 4.406], [0.0, 0.0, 4.406], [-10.001, -8.009, 5.728], [-1.987, -3.95, 5.726], [-6.018, -8.085, 5.653], [-5.985, -3.936, 5.705], [-10.032, -12.024, 5.765], [-6.001, -12.105, 5.742], [-6.14, -6.02, 7.06], [-9.52, -5.97, 7.19], [-5.97, -10.072, 7.274], [-9.942, -9.994, 7.376], [-5.969, -2.019, 7.455], [-1.987, -2.058, 7.54], [-7.789, -10.074, 9.218], [-4.995, -6.872, 9.235], [-7.62, -5.286, 9.237], [-3.87, -9.386, 9.278], [-7.889, -2.47, 9.343], [-3.88, -2.915, 9.389], [-5.414, -11.842, 9.457], [-2.662, -5.44, 9.512], [-9.06, -7.88, 9.522], [-5.21, -0.438, 9.518], [-3.896, -10.955, 11.02], [-9.153, -6.206, 11.124], [-6.559, -1.419, 11.12], [-10.543, -8.641, 11.136], [-2.519, -3.774, 11.133], [-3.836, -1.381, 11.136], [-1.146, -1.407, 11.158], [-5.174, -8.568, 11.193], [-5.192, -3.806, 11.2], [-9.19, -10.967, 11.262], [-7.832, -3.79, 11.245], [-6.526, -11.007, 11.277], [-7.806, -8.611, 11.3], [-6.475, -6.21, 11.303], [-3.866, -6.189, 11.321], [-7.844, -0.581, 13.27], [-5.157, -10.192, 13.293], [-3.846, -2.982, 13.296], [-3.833, -7.822, 13.322], [-6.503, -2.973, 13.31], [-10.528, -10.18, 13.327], [-5.183, -0.582, 13.324], [-2.512, -0.6, 13.33], [-5.188, -5.35, 13.364], [-1.191, -2.999, 13.342], [-7.856, -5.4, 13.362], [-9.184, -7.775, 13.364], [-6.5, -7.78, 13.376], [-2.483, -5.367, 13.368], [-7.863, -10.172, 13.395], [-6.508, -6.194, 15.491], [-9.181, -6.203, 15.479], [-7.846, -8.59, 15.487], [-3.841, -6.203, 15.465], [-10.511, -8.608, 15.47], [-9.192, -11.012, 15.471], [-5.172, -8.613, 15.468], [-3.849, -11.012, 15.445], [-6.516, -1.392, 15.448], [-6.502, -11.004, 15.458], [-1.168, -1.396, 15.446], [-7.84, -3.799, 15.46], [-3.847, -1.404, 15.45], [-2.518, -3.794, 15.463], [-5.176, -3.78, 15.474], [-6.506, -7.786, 17.605], [-9.181, -7.788, 17.609], [-7.842, -10.191, 17.594], [-3.842, -7.788, 17.595], [-10.518, -10.192, 17.591], [-5.178, -0.588, 17.591], [-5.177, -10.191, 17.592], [-7.845, -0.584, 17.59], [-6.512, -2.98, 17.597], [-2.508, -0.588, 17.585], [-1.172, -2.985, 17.587], [-7.845, -5.381, 17.607], [-3.844, -2.982, 17.596], [-2.509, -5.386, 17.603], [-5.173, -5.38, 17.602], [-6.509, -6.197, 19.729], [-9.176, -6.204, 19.73], [-7.84, -8.601, 19.73], [-3.845, -6.206, 19.728], [-10.514, -8.612, 19.726], [-9.178, -10.999, 19.718], [-5.179, -8.601, 19.73], [-3.844, -11.0, 19.718], [-6.511, -1.397, 19.727], [-6.51, -11.012, 19.724], [-1.176, -1.41, 19.715], [-7.846, -3.797, 19.732], [-3.84, -1.407, 19.718], [-2.508, -3.786, 19.72], [-5.176, -3.797, 19.733], [-6.509, -7.768, 21.871], [-9.18, -7.809, 21.856], [-7.842, -10.187, 21.853], [-3.84, -7.808, 21.856], [-10.512, -10.196, 21.858], [-5.15, -0.568, 21.836], [-5.178, -10.186, 21.853], [-7.869, -0.57, 21.836], [-6.51, -2.994, 21.867], [-2.507, -0.622, 21.853], [-1.173, -2.992, 21.878], [-7.84, -5.388, 21.869], [-3.842, -2.991, 21.877], [-2.507, -5.35, 21.828], [-5.178, -5.388, 21.868]]}, "structure_relaxed_in_r2scan": {"lattice_angstrom": [[-8.004, 0.0, 0.0], [-4.002, -12.006, 0.0], [3.491, 2.702, 38.688]], "species": ["Ru", "Ru", "Ru", "Ru", "Ru", "Ru", "Ru", "Ru", "Ru", "Ru", "Ru", "Ru", "Ru", "Ru", "Ru", "P", "P", "P", "Ru", "Ru", "Ru", "Ru", "Ru", "Ru", "Ru", "Ru", "Ru", "Ru", "Ru", "Ru", "Ru", "P", "P", "P", "P", "In", "In", "In", "In", "In", "In", "P", "P", "P", "P", "P", "P", "Ga", "Ga", "Ga", "Ga", "Ga", "Ga", "P", "P", "P", "P", "P", "P", "In", "In", "In", "In", "In", "In", "P", "P", "P", "P", "P", "P", "Ga", "Ga", "Ga", "Ga", "Ga", "Ga", "P", "P", "P", "P", "P", "P", "In", "In", "In", "In", "In", "In", "P", "P", "P", "P", "P", "P", "Ga", "Ga", "Ga", "Ga", "Ga", "Ga", "P", "P", "P", "P", "P", "P", "In", "In", "In", "In", "In", "In", "Ga", "Ga", "Ga", "P", "P", "P", "P", "P", "P", "P", "Ru", "Ru", "Ru", "Ru", "Ru", "Ru", "Ru", "Ru", "Ru", "Ru", "Ru", "Ru", "Ru", "Ru", "Ru", "Ru", "Ru", "Ru", "Ru", "Ru", "Ru", "Ru", "Ru", "Ru", "Ru", "Ru", "Ru", "Ru", "Ru", "Ru", "Ru", "Ru", "Ru", "Ru", "Ru", "Ru", "Ru", "Ru", "Ru", "Ru", "Ru", "Ru", "Ru", "Ru", "Ru", "Ru", "Ru", "Ru", "Ru", "Ru", "Ru", "Ru", "Ru", "Ru", "Ru", "Ru", "Ru", "Ru", "Ru", "Ru", "Ru", "Ru", "Ru", "Ru", "Ru", "Ru", "Ru", "Ru", "Ru", "Ru", "Ru", "Ru", "Ru", "Ru", "Ru", "Ru", "Ru", "Ru", "Ru", "Ru", "Ru", "Ru", "Ru", "Ru", "Ru", "Ru", "Ru", "Ru", "Ru", "Ru"], "cartesian_positions_angstrom": [[-2.001, -4.022, -14.786], [-6.007, -1.748, -14.742], [-4.703, -8.886, -14.758], [-7.301, -8.888, -14.756], [-3.318, -6.516, -14.7], [-8.693, -6.521, -14.69], [-10.005, -8.856, -14.72], [-3.358, -1.688, -14.725], [-0.648, -1.69, -14.718], [-6.005, -6.499, -14.668], [-11.328, -11.293, -14.715], [-4.676, -4.112, -14.693], [-8.685, -11.286, -14.72], [-7.333, -4.11, -14.69], [-6.005, -11.331, -14.72], [-2.005, -5.184, -12.812], [-3.76, -8.48, -12.691], [-8.245, -8.481, -12.698], [-7.295, -0.816, -12.627], [-4.711, -0.813, -12.632], [-3.323, -3.237, -12.577], [-7.31, -10.58, -12.616], [-4.694, -10.578, -12.617], [-8.686, -3.24, -12.574], [-10.007, -10.351, -12.589], [-7.379, -5.701, -12.546], [-4.62, -5.698, -12.545], [-6.003, -3.331, -12.475], [-6.002, -8.063, -12.434], [-1.999, -0.908, -12.488], [-10.003, -7.303, -12.16], [-7.492, -4.149, -10.862], [-4.512, -4.144, -10.861], [-7.56, -12.008, -10.855], [-0.451, 0.0, -10.854], [-6.005, -1.734, -10.097], [-6.004, -6.538, -10.042], [-6.002, -9.626, -10.051], [-2.002, -2.332, -10.035], [-10.002, -9.696, -9.974], [-10.007, -6.474, -9.66], [-7.989, -2.006, -8.39], [-4.019, -2.006, -8.39], [-7.984, -9.904, -8.369], [-4.019, -9.904, -8.371], [-7.915, -6.058, -8.29], [-4.094, -6.057, -8.29], [-8.006, -8.006, -6.952], [-7.966, -3.995, -7.046], [-3.999, -8.006, -6.953], [-4.041, -3.994, -7.046], [-7.989, -11.979, -7.093], [-0.015, 0.027, -7.093], [-10.005, -8.006, -5.668], [-2.001, -4.005, -5.75], [-6.003, -8.01, -5.669], [-6.004, -4.001, -5.697], [-10.005, -11.997, -5.758], [-6.003, -11.993, -5.741], [-10.005, -10.005, -4.164], [-2.001, -6.003, -4.164], [-6.003, -10.005, -4.164], [-6.003, -6.003, -4.164], [-6.003, -2.001, -4.164], [-2.001, -2.001, -4.164], [-8.004, -10.005, -2.616], [-8.004, -6.003, -2.616], [-4.002, -10.005, -2.616], [-4.002, -6.003, -2.616], [-4.002, -2.001, -2.616], [-8.004, -2.001, -2.616], [-8.004, -8.004, -1.308], [-8.004, -4.002, -1.308], [-4.002, -8.004, -1.308], [-4.002, -4.002, -1.308], [-8.004, -12.006, -1.308], [0.0, 0.0, -1.308], [-10.005, -8.004, 0.0], [-2.001, -4.002, 0.0], [-6.003, -8.004, 0.0], [-6.003, -4.002, 0.0], [-10.005, -12.006, 0.0], [-6.003, -12.006, 0.0], [-10.005, -10.005, 1.549], [-2.001, -6.003, 1.549], [-6.003, -10.005, 1.549], [-6.003, -6.003, 1.549], [-6.003, -2.001, 1.549], [-2.001, -2.001, 1.549], [-8.004, -10.005, 3.098], [-8.004, -6.003, 3.098], [-4.002, -10.005, 3.098], [-4.002, -6.003, 3.098], [-4.002, -2.001, 3.098], [-8.004, -2.001, 3.098], [-8.004, -8.004, 4.406], [-8.004, -4.002, 4.406], [-4.002, -8.004, 4.406], [-4.002, -4.002, 4.406], [-8.004, -12.006, 4.406], [0.0, 0.0, 4.406], [-9.999, -7.993, 5.734], [-1.98, -3.947, 5.733], [-6.015, -8.079, 5.655], [-5.979, -3.914, 5.726], [-10.044, -11.993, 5.774], [-6.007, -12.114, 5.746], [-6.049, -6.013, 7.052], [-9.541, -5.961, 7.2], [-6.036, -10.079, 7.246], [-9.897, -9.96, 7.375], [-5.995, -1.965, 7.448], [-2.009, -2.065, 7.54], [-7.782, -10.107, 9.21], [-5.101, -6.83, 9.292], [-7.617, -5.344, 9.244], [-3.789, -9.428, 9.368], [-7.896, -2.447, 9.386], [-3.852, -2.926, 9.419], [-5.368, -11.797, 9.491], [-2.619, -5.442, 9.558], [-9.093, -7.882, 9.547], [-5.19, -0.492, 9.568], [-3.918, -10.954, 11.107], [-9.149, -6.214, 11.168], [-6.571, -1.439, 11.16], [-10.542, -8.644, 11.19], [-2.502, -3.789, 11.156], [-3.825, -1.416, 11.173], [-1.16, -1.4, 11.178], [-5.167, -8.571, 11.242], [-5.183, -3.823, 11.251], [-9.184, -10.99, 11.273], [-7.814, -3.798, 11.258], [-6.525, -11.028, 11.313], [-7.803, -8.622, 11.286], [-6.484, -6.201, 11.345], [-3.868, -6.2, 11.333], [-7.848, -0.581, 13.325], [-5.168, -10.183, 13.344], [-3.838, -2.986, 13.316], [-3.823, -7.801, 13.352], [-6.494, -2.968, 13.333], [-10.521, -10.187, 13.363], [-5.187, -0.574, 13.361], [-2.513, -0.596, 13.362], [-5.178, -5.355, 13.389], [-1.187, -2.997, 13.352], [-7.846, -5.392, 13.393], [-9.169, -7.783, 13.392], [-6.5, -7.774, 13.382], [-2.492, -5.375, 13.384], [-7.861, -10.166, 13.399], [-6.507, -6.2, 15.481], [-9.179, -6.201, 15.468], [-7.84, -8.596, 15.481], [-3.841, -6.204, 15.484], [-10.507, -8.61, 15.484], [-9.187, -11.019, 15.481], [-5.167, -8.603, 15.468], [-3.846, -11.003, 15.458], [-6.514, -1.398, 15.464], [-6.51, -11.005, 15.462], [-1.17, -1.404, 15.446], [-7.837, -3.793, 15.46], [-3.844, -1.408, 15.447], [-2.508, -3.792, 15.462], [-5.176, -3.787, 15.492], [-6.51, -7.773, 17.604], [-9.177, -7.773, 17.606], [-7.843, -10.178, 17.589], [-3.843, -7.772, 17.592], [-10.515, -10.178, 17.596], [-5.174, -0.572, 17.6], [-5.178, -10.175, 17.601], [-7.849, -0.568, 17.596], [-6.509, -2.969, 17.602], [-2.508, -0.573, 17.6], [-1.171, -2.966, 17.594], [-7.842, -5.364, 17.607], [-3.838, -2.964, 17.592], [-2.506, -5.365, 17.6], [-5.177, -5.365, 17.605], [-6.515, -6.19, 19.742], [-9.183, -6.203, 19.712], [-7.842, -8.602, 19.742], [-3.843, -6.198, 19.722], [-10.509, -8.611, 19.731], [-9.178, -10.993, 19.731], [-5.178, -8.598, 19.744], [-3.85, -10.993, 19.723], [-6.513, -1.39, 19.738], [-6.518, -11.003, 19.744], [-1.177, -1.396, 19.733], [-7.842, -3.797, 19.746], [-3.843, -1.403, 19.728], [-2.511, -3.792, 19.741], [-5.177, -3.794, 19.752], [-6.516, -7.76, 21.867], [-9.181, -7.786, 21.858], [-7.846, -10.169, 21.867], [-3.844, -7.782, 21.845], [-10.515, -10.193, 21.878], [-5.158, -0.553, 21.85], [-5.185, -10.17, 21.864], [-7.866, -0.557, 21.844], [-6.511, -2.978, 21.865], [-2.513, -0.592, 21.875], [-1.188, -2.973, 21.855], [-7.845, -5.364, 21.878], [-3.835, -2.974, 21.86], [-2.509, -5.33, 21.846], [-5.182, -5.366, 21.876]]}}, {"contact_face": "(0001)", "contact_strains_percent": [4.7, 0.7], "area_angstrom2": 80.1, "formula": "Ga18In20P41Ru95", "electron_barrier_eV": 1.04, "hole_barrier_eV": 0.7, "interface_energy_J_per_m2": 0.65, "depth_of_the_deepest_atom_whose_bonding_differs_from_the_bulks_angstrom": 4.3, "k_mesh": [6, 2, 1], "largest_force_eV_per_angstrom": 0.086, "relaxation_settled": true, "thickest_mixed_layer_angstrom": 1.0, "contact_atoms": 95, "contact_atoms_over_3.6_angstrom_from_the_semiconductors": 61, "structure_from_the_learned_potential": {"lattice_angstrom": [[4.002, 4.002, 0.0], [-12.006, 8.004, 0.0], [-2.606, 3.579, 38.787]], "species": ["Ru", "Ru", "Ru", "Ru", "Ru", "Ru", "Ru", "Ru", "Ru", "Ru", "Ru", "Ru", "P", "P", "Ru", "P", "Ru", "Ru", "Ru", "Ru", "P", "Ru", "Ru", "Ru", "Ru", "P", "P", "In", "In", "In", "In", "In", "P", "P", "P", "P", "P", "Ga", "Ga", "Ga", "Ga", "Ga", "P", "P", "P", "P", "P", "In", "In", "In", "In", "In", "P", "P", "P", "P", "P", "Ga", "Ga", "Ga", "Ga", "Ga", "P", "P", "P", "P", "P", "In", "In", "In", "In", "In", "P", "P", "P", "P", "P", "Ga", "Ga", "Ga", "Ga", "Ga", "P", "P", "P", "P", "P", "In", "In", "In", "In", "In", "Ru", "Ru", "Ga", "Ga", "Ga", "P", "P", "P", "P", "P", "Ru", "Ru", "Ru", "Ru", "Ru", "Ru", "Ru", "Ru", "Ru", "Ru", "Ru", "Ru", "Ru", "Ru", "Ru", "Ru", "Ru", "Ru", "Ru", "Ru", "Ru", "Ru", "Ru", "Ru", "Ru", "Ru", "Ru", "Ru", "Ru", "Ru", "Ru", "Ru", "Ru", "Ru", "Ru", "Ru", "Ru", "Ru", "Ru", "Ru", "Ru", "Ru", "Ru", "Ru", "Ru", "Ru", "Ru", "Ru", "Ru", "Ru", "Ru", "Ru", "Ru", "Ru", "Ru", "Ru", "Ru", "Ru", "Ru", "Ru", "Ru", "Ru", "Ru", "Ru", "Ru", "Ru", "Ru", "Ru", "Ru", "Ru", "Ru", "Ru"], "cartesian_positions_angstrom": [[-9.49, 8.033, -14.707], [1.886, 2.776, -14.661], [-3.986, 6.824, -14.675], [-6.185, 4.736, -14.68], [-0.761, 3.578, -14.648], [-7.447, 10.147, -14.496], [-4.815, 9.412, -14.577], [-3.458, 4.077, -14.59], [-1.389, 6.196, -14.569], [1.248, 5.409, -14.557], [-6.755, 7.491, -14.496], [-0.11, 0.812, -14.446], [-5.182, 5.978, -12.966], [0.234, 2.839, -12.648], [-0.282, 5.151, -12.502], [-7.954, 8.181, -12.536], [-2.074, 2.824, -12.492], [-9.709, 6.651, -12.468], [-10.033, 9.342, -12.504], [-2.894, 5.591, -12.43], [-7.648, 11.732, -12.369], [2.167, 4.141, -12.312], [-5.162, 3.701, -12.29], [-7.29, 5.681, -12.256], [-5.636, 8.029, -11.993], [-3.379, 7.617, -11.404], [-3.342, 3.858, -10.948], [-1.926, 1.585, -9.993], [2.072, 2.274, -10.015], [-5.941, 9.835, -9.916], [-6.063, 6.419, -9.833], [-1.951, 5.992, -9.805], [0.046, 2.014, -8.412], [-7.979, 10.028, -8.38], [0.084, 5.928, -8.336], [-4.04, 6.016, -8.294], [-8.017, 6.037, -8.263], [-8.034, 8.052, -7.01], [-3.998, 3.98, -7.039], [-3.991, 8.015, -6.983], [0.04, 0.022, -7.073], [-0.011, 3.951, -7.019], [-10.016, 8.015, -5.701], [-1.983, 7.994, -5.706], [-6.015, 8.015, -5.707], [2.025, 3.999, -5.739], [-2.007, 3.992, -5.714], [-6.003, 10.005, -4.164], [-2.001, 6.003, -4.164], [-6.003, 6.003, -4.164], [2.001, 2.001, -4.164], [-2.001, 2.001, -4.164], [-8.004, 6.003, -2.616], [0.0, 6.003, -2.616], [-4.002, 6.003, -2.616], [-8.004, 10.005, -2.616], [0.0, 2.001, -2.616], [-8.004, 8.004, -1.308], [-4.002, 4.002, -1.308], [-4.002, 8.004, -1.308], [0.0, 0.0, -1.308], [0.0, 4.002, -1.308], [-10.005, 8.004, 0.0], [-2.001, 8.004, 0.0], [-6.003, 8.004, 0.0], [2.001, 4.002, 0.0], [-2.001, 4.002, 0.0], [-6.003, 10.005, 1.549], [-2.001, 6.003, 1.549], [-6.003, 6.003, 1.549], [2.001, 2.001, 1.549], [-2.001, 2.001, 1.549], [-8.004, 6.003, 3.098], [0.0, 6.003, 3.098], [-4.002, 6.003, 3.098], [-8.004, 10.005, 3.098], [0.0, 2.001, 3.098], [-8.004, 8.004, 4.406], [-4.002, 4.002, 4.406], [-4.002, 8.004, 4.406], [0.0, 0.0, 4.406], [0.0, 4.002, 4.406], [-10.014, 7.961, 5.773], [-1.989, 8.009, 5.792], [-6.001, 8.023, 5.709], [2.002, 3.982, 5.661], [-2.006, 4.031, 5.692], [-1.342, 5.979, 7.216], [1.464, 2.019, 7.183], [-1.96, 1.998, 7.206], [-5.969, 6.06, 7.311], [-6.408, 9.949, 7.356], [0.251, 5.443, 9.296], [-0.166, 2.003, 9.307], [-8.376, 10.045, 9.361], [-7.429, 6.862, 9.46], [-4.336, 6.31, 9.493], [2.287, 4.377, 9.653], [-1.329, 3.94, 9.7], [-5.465, 9.206, 9.819], [-10.488, 8.273, 9.852], [-4.338, 3.663, 9.902], [-8.712, 8.414, 11.341], [-6.728, 10.431, 11.354], [-2.709, 4.409, 11.472], [-6.008, 7.641, 11.436], [0.049, 3.764, 11.551], [-2.049, 1.722, 11.537], [-5.439, 4.956, 11.539], [2.584, 3.059, 11.592], [-8.023, 5.656, 11.59], [-0.798, 6.279, 11.657], [-3.35, 7.072, 11.644], [0.545, 1.11, 11.738], [-8.228, 9.902, 13.585], [-4.942, 6.555, 13.613], [-7.588, 7.293, 13.592], [-1.566, 3.28, 13.645], [-4.258, 3.918, 13.657], [-10.21, 7.886, 13.637], [-5.636, 9.23, 13.63], [-2.323, 5.881, 13.686], [3.01, 4.549, 13.695], [0.429, 5.263, 13.701], [-2.893, 8.601, 13.69], [1.112, 2.617, 13.716], [-6.058, 7.688, 15.73], [-3.404, 7.039, 15.775], [-8.052, 5.723, 15.729], [-5.359, 5.048, 15.773], [-2.715, 4.353, 15.781], [-0.05, 3.705, 15.787], [2.643, 3.019, 15.783], [-0.724, 6.372, 15.776], [-2.04, 1.734, 15.786], [0.624, 1.016, 15.747], [-8.706, 8.392, 15.742], [-6.72, 10.37, 15.734], [-4.922, 6.589, 17.871], [-2.26, 5.922, 17.877], [-2.922, 8.59, 17.856], [-4.252, 3.904, 17.881], [-1.574, 3.259, 17.897], [1.081, 2.573, 17.882], [-8.246, 9.923, 17.867], [0.404, 5.241, 17.896], [3.079, 4.585, 17.863], [-10.258, 7.91, 17.867], [-7.592, 7.258, 17.846], [-5.589, 9.243, 17.84], [-6.045, 7.706, 19.96], [-3.38, 7.049, 19.992], [-8.051, 5.712, 19.951], [-5.363, 5.038, 19.968], [-2.704, 4.379, 19.983], [-0.052, 3.68, 20.026], [2.643, 3.056, 19.986], [-0.722, 6.375, 19.998], [-2.032, 1.708, 19.985], [0.589, 1.026, 19.971], [-8.698, 8.393, 19.963], [-6.709, 10.342, 19.968], [-4.944, 6.559, 22.093], [-2.275, 5.902, 22.103], [-2.885, 8.648, 22.048], [-4.219, 3.948, 22.091], [-1.666, 3.221, 22.14], [1.131, 2.532, 22.093], [-8.245, 9.941, 22.087], [0.438, 5.266, 22.075], [3.047, 4.574, 22.144], [-10.28, 7.918, 22.009], [-7.587, 7.244, 22.058], [-5.546, 9.214, 22.088]]}, "structure_relaxed_in_r2scan": {"lattice_angstrom": [[4.002, 4.002, 0.0], [-12.006, 8.004, 0.0], [-2.667, 3.728, 38.801]], "species": ["Ru", "Ru", "Ru", "Ru", "Ru", "Ru", "Ru", "Ru", "Ru", "Ru", "Ru", "Ru", "P", "P", "Ru", "P", "Ru", "Ru", "Ru", "Ru", "P", "Ru", "Ru", "Ru", "Ru", "P", "P", "In", "In", "In", "In", "In", "P", "P", "P", "P", "P", "Ga", "Ga", "Ga", "Ga", "Ga", "P", "P", "P", "P", "P", "In", "In", "In", "In", "In", "P", "P", "P", "P", "P", "Ga", "Ga", "Ga", "Ga", "Ga", "P", "P", "P", "P", "P", "In", "In", "In", "In", "In", "P", "P", "P", "P", "P", "Ga", "Ga", "Ga", "Ga", "Ga", "P", "P", "P", "P", "P", "In", "In", "In", "In", "In", "Ru", "Ru", "Ga", "Ga", "Ga", "P", "P", "P", "P", "P", "Ru", "Ru", "Ru", "Ru", "Ru", "Ru", "Ru", "Ru", "Ru", "Ru", "Ru", "Ru", "Ru", "Ru", "Ru", "Ru", "Ru", "Ru", "Ru", "Ru", "Ru", "Ru", "Ru", "Ru", "Ru", "Ru", "Ru", "Ru", "Ru", "Ru", "Ru", "Ru", "Ru", "Ru", "Ru", "Ru", "Ru", "Ru", "Ru", "Ru", "Ru", "Ru", "Ru", "Ru", "Ru", "Ru", "Ru", "Ru", "Ru", "Ru", "Ru", "Ru", "Ru", "Ru", "Ru", "Ru", "Ru", "Ru", "Ru", "Ru", "Ru", "Ru", "Ru", "Ru", "Ru", "Ru", "Ru", "Ru", "Ru", "Ru", "Ru", "Ru"], "cartesian_positions_angstrom": [[-9.431, 7.996, -14.684], [1.914, 2.784, -14.654], [-3.954, 6.82, -14.654], [-6.151, 4.726, -14.696], [-0.746, 3.521, -14.623], [-7.362, 10.169, -14.549], [-4.744, 9.466, -14.616], [-3.43, 4.066, -14.583], [-1.365, 6.186, -14.557], [1.287, 5.404, -14.552], [-6.763, 7.417, -14.516], [-0.06, 0.774, -14.51], [-5.141, 5.948, -12.969], [0.237, 2.822, -12.615], [-0.276, 5.121, -12.509], [-7.96, 8.101, -12.536], [-2.069, 2.785, -12.449], [-9.692, 6.621, -12.452], [-10.026, 9.323, -12.515], [-2.842, 5.548, -12.424], [-7.635, 11.701, -12.387], [2.168, 4.099, -12.316], [-5.072, 3.676, -12.275], [-7.252, 5.635, -12.287], [-5.662, 8.039, -12.005], [-3.386, 7.555, -11.543], [-3.294, 3.843, -10.865], [-1.92, 1.539, -9.972], [2.07, 2.255, -10.015], [-5.983, 9.8, -9.905], [-6.069, 6.415, -9.843], [-1.918, 6.002, -9.824], [0.052, 2.003, -8.406], [-7.998, 10.021, -8.364], [0.088, 5.923, -8.319], [-4.02, 6.028, -8.324], [-8.028, 6.031, -8.271], [-8.037, 8.04, -7.005], [-3.997, 3.991, -7.048], [-3.992, 8.011, -6.989], [0.036, 0.02, -7.062], [-0.02, 3.943, -7.011], [-10.017, 8.012, -5.699], [-1.983, 7.997, -5.715], [-6.014, 8.014, -5.711], [2.017, 3.998, -5.736], [-2.013, 3.994, -5.714], [-6.003, 10.005, -4.164], [-2.001, 6.003, -4.164], [-6.003, 6.003, -4.164], [2.001, 2.001, -4.164], [-2.001, 2.001, -4.164], [-8.004, 6.003, -2.616], [0.0, 6.003, -2.616], [-4.002, 6.003, -2.616], [-8.004, 10.005, -2.616], [0.0, 2.001, -2.616], [-8.004, 8.004, -1.308], [-4.002, 4.002, -1.308], [-4.002, 8.004, -1.308], [0.0, 0.0, -1.308], [0.0, 4.002, -1.308], [-10.005, 8.004, 0.0], [-2.001, 8.004, 0.0], [-6.003, 8.004, 0.0], [2.001, 4.002, 0.0], [-2.001, 4.002, 0.0], [-6.003, 10.005, 1.549], [-2.001, 6.003, 1.549], [-6.003, 6.003, 1.549], [2.001, 2.001, 1.549], [-2.001, 2.001, 1.549], [-8.004, 6.003, 3.098], [0.0, 6.003, 3.098], [-4.002, 6.003, 3.098], [-8.004, 10.005, 3.098], [0.0, 2.001, 3.098], [-8.004, 8.004, 4.406], [-4.002, 4.002, 4.406], [-4.002, 8.004, 4.406], [0.0, 0.0, 4.406], [0.0, 4.002, 4.406], [-10.027, 7.959, 5.784], [-1.973, 7.978, 5.766], [-6.002, 8.061, 5.732], [2.001, 3.992, 5.668], [-2.011, 4.021, 5.695], [-1.548, 5.959, 7.298], [1.382, 2.023, 7.147], [-2.059, 1.995, 7.226], [-5.867, 6.036, 7.222], [-6.498, 9.98, 7.397], [0.193, 5.49, 9.34], [-0.201, 2.118, 9.284], [-8.348, 10.098, 9.447], [-6.794, 6.407, 9.606], [-3.778, 6.124, 9.392], [2.265, 4.48, 9.694], [-1.346, 3.967, 9.836], [-5.496, 9.283, 9.893], [-10.386, 8.382, 9.878], [-4.364, 3.744, 9.896], [-8.747, 8.572, 11.555], [-6.728, 10.562, 11.419], [-2.766, 4.547, 11.494], [-6.096, 7.826, 11.58], [0.037, 3.88, 11.654], [-2.069, 1.839, 11.572], [-5.448, 5.138, 11.556], [2.558, 3.183, 11.615], [-8.054, 5.832, 11.62], [-0.81, 6.444, 11.703], [-3.401, 7.184, 11.635], [0.561, 1.248, 11.718], [-8.249, 10.067, 13.657], [-4.952, 6.71, 13.654], [-7.645, 7.403, 13.674], [-1.603, 3.41, 13.698], [-4.288, 4.045, 13.718], [-10.272, 8.039, 13.702], [-5.626, 9.402, 13.704], [-2.346, 6.036, 13.695], [3.022, 4.728, 13.711], [0.393, 5.403, 13.733], [-2.94, 8.715, 13.707], [1.077, 2.704, 13.747], [-6.076, 7.825, 15.743], [-3.412, 7.171, 15.813], [-8.07, 5.842, 15.78], [-5.4, 5.174, 15.769], [-2.734, 4.506, 15.8], [-0.075, 3.835, 15.795], [2.622, 3.171, 15.801], [-0.762, 6.493, 15.804], [-2.058, 1.86, 15.797], [0.596, 1.145, 15.789], [-8.737, 8.522, 15.796], [-6.741, 10.508, 15.777], [-4.955, 6.708, 17.893], [-2.282, 6.045, 17.91], [-2.937, 8.722, 17.896], [-4.279, 4.049, 17.908], [-1.6, 3.383, 17.922], [1.054, 2.708, 17.894], [-8.27, 10.051, 17.891], [0.386, 5.372, 17.905], [3.052, 4.719, 17.899], [-10.282, 8.044, 17.908], [-7.604, 7.382, 17.875], [-5.615, 9.374, 17.888], [-6.068, 7.837, 19.985], [-3.416, 7.169, 20.032], [-8.079, 5.843, 20.001], [-5.383, 5.175, 20.004], [-2.738, 4.508, 20.014], [-0.069, 3.835, 20.041], [2.609, 3.179, 20.019], [-0.74, 6.511, 20.025], [-2.07, 1.832, 20.03], [0.574, 1.163, 20.004], [-8.738, 8.505, 20.006], [-6.724, 10.495, 19.995], [-4.983, 6.693, 22.126], [-2.288, 6.041, 22.133], [-2.918, 8.768, 22.082], [-4.264, 4.085, 22.115], [-1.646, 3.383, 22.139], [1.081, 2.679, 22.098], [-8.264, 10.069, 22.091], [0.385, 5.385, 22.109], [3.031, 4.7, 22.145], [-10.313, 8.053, 22.053], [-7.595, 7.371, 22.081], [-5.582, 9.363, 22.133]]}}, {"contact_face": "(0001)", "contact_strains_percent": [6.8, -5.2], "area_angstrom2": 96.1, "formula": "Ga25In24P55Ru114", "electron_barrier_eV": 0.92, "hole_barrier_eV": 0.81, "interface_energy_J_per_m2": 0.36, "rough_electron_barriers_at_the_semiconductors_upper_and_lower_faces_from_the_field_in_its_middle_eV": [0.76, 1.09], "k_mesh": [4, 2, 1], "largest_force_eV_per_angstrom": 0.08, "relaxation_settled": true, "thickest_mixed_layer_angstrom": 1.0, "contact_atoms": 114, "contact_atoms_over_3.6_angstrom_from_the_semiconductors": 67, "structure_from_the_learned_potential": {"lattice_angstrom": [[8.004, 0.0, 0.0], [0.0, 12.006, 0.0], [3.68, 1.209, 40.068]], "species": ["Ru", "Ru", "Ru", "Ru", "Ru", "Ru", "Ru", "Ru", "Ru", "Ru", "Ru", "Ru", "Ru", "Ru", "Ru", "P", "Ru", "Ru", "P", "Ru", "P", "Ru", "Ru", "Ru", "Ru", "P", "Ru", "Ru", "Ru", "Ru", "Ru", "P", "P", "In", "In", "In", "In", "In", "In", "P", "P", "P", "P", "P", "P", "Ga", "Ga", "Ga", "Ga", "Ga", "Ga", "P", "P", "P", "P", "P", "P", "In", "In", "In", "In", "In", "In", "P", "P", "P", "P", "P", "P", "Ga", "Ga", "Ga", "Ga", "Ga", "Ga", "P", "P", "P", "P", "P", "P", "In", "In", "In", "In", "In", "In", "P", "P", "P", "P", "P", "P", "Ga", "Ga", "Ga", "Ga", "Ga", "Ga", "P", "P", "P", "P", "P", "P", "In", "In", "In", "In", "In", "In", "P", "P", "P", "P", "P", "P", "Ga", "Ga", "Ga", "Ga", "Ga", "Ga", "Ga", "P", "P", "P", "Ru", "Ru", "Ru", "Ru", "Ru", "Ru", "Ru", "Ru", "Ru", "Ru", "P", "P", "Ru", "P", "P", "Ru", "Ru", "Ru", "Ru", "Ru", "Ru", "Ru", "Ru", "Ru", "Ru", "Ru", "Ru", "Ru", "Ru", "Ru", "Ru", "Ru", "Ru", "Ru", "Ru", "Ru", "Ru", "Ru", "Ru", "Ru", "Ru", "Ru", "Ru", "Ru", "Ru", "Ru", "Ru", "Ru", "Ru", "Ru", "Ru", "Ru", "Ru", "Ru", "Ru", "Ru", "Ru", "Ru", "Ru", "Ru", "Ru", "Ru", "Ru", "Ru", "Ru", "Ru", "Ru", "Ru", "Ru", "Ru", "Ru", "Ru", "Ru", "Ru", "Ru", "Ru", "Ru", "Ru", "Ru", "Ru", "Ru", "Ru", "Ru", "Ru", "Ru", "Ru", "Ru", "Ru", "Ru", "Ru", "Ru"], "cartesian_positions_angstrom": [[0.715, 4.398, -14.571], [2.061, 6.835, -14.534], [3.359, 9.167, -14.506], [0.638, 1.81, -14.679], [5.991, 1.764, -14.672], [1.978, 11.61, -14.661], [7.331, 6.747, -14.396], [3.391, 4.447, -14.448], [7.336, 11.558, -14.619], [4.746, 6.785, -14.528], [6.012, 4.316, -14.748], [4.636, 11.575, -14.591], [3.314, 1.796, -14.627], [0.714, 9.176, -14.502], [6.039, 9.206, -14.468], [3.727, 7.033, -12.522], [1.964, 2.853, -12.696], [4.628, 2.688, -12.688], [1.85, 10.576, -12.573], [7.259, 2.848, -12.731], [0.082, 7.84, -12.541], [0.563, 0.56, -12.519], [6.01, 0.406, -12.493], [7.425, 10.112, -12.408], [4.657, 10.091, -12.409], [7.56, 5.106, -12.588], [1.895, 5.478, -12.328], [5.17, 5.208, -12.354], [3.214, 0.438, -12.374], [5.893, 7.833, -12.12], [2.1, 8.42, -11.945], [3.393, 4.112, -11.262], [4.656, 11.742, -10.777], [2.141, 1.812, -10.105], [6.146, 2.067, -10.174], [5.941, 9.419, -9.891], [5.878, 6.235, -9.887], [1.929, 6.383, -9.815], [2.06, 9.56, -9.604], [0.095, 2.004, -8.493], [4.117, 2.03, -8.447], [7.932, 10.011, -8.345], [7.907, 6.029, -8.338], [3.932, 6.067, -8.261], [4.069, 9.956, -8.171], [0.016, 0.053, -7.076], [0.018, 3.981, -7.084], [-0.06, 8.008, -6.996], [4.074, 12.082, -7.05], [3.997, 3.987, -7.074], [3.967, 7.977, -6.884], [6.049, 0.016, -5.717], [6.013, 3.994, -5.747], [5.989, 8.002, -5.659], [2.032, 12.016, -5.755], [2.003, 3.993, -5.736], [1.931, 8.001, -5.676], [6.003, 10.005, -4.164], [6.003, 2.001, -4.164], [6.003, 6.003, -4.164], [2.001, 10.005, -4.164], [2.001, 2.001, -4.164], [2.001, 6.003, -4.164], [8.004, 10.005, -2.616], [0.0, 2.001, -2.616], [0.0, 6.003, -2.616], [4.002, 10.005, -2.616], [4.002, 2.001, -2.616], [4.002, 6.003, -2.616], [0.0, 0.0, -1.308], [0.0, 4.002, -1.308], [0.0, 8.004, -1.308], [4.002, 12.006, -1.308], [4.002, 4.002, -1.308], [4.002, 8.004, -1.308], [6.003, 0.0, 0.0], [6.003, 4.002, 0.0], [6.003, 8.004, 0.0], [2.001, 12.006, 0.0], [2.001, 4.002, 0.0], [2.001, 8.004, 0.0], [6.003, 10.005, 1.549], [6.003, 2.001, 1.549], [6.003, 6.003, 1.549], [2.001, 10.005, 1.549], [2.001, 2.001, 1.549], [2.001, 6.003, 1.549], [8.004, 10.005, 3.098], [0.0, 2.001, 3.098], [0.0, 6.003, 3.098], [4.002, 10.005, 3.098], [4.002, 2.001, 3.098], [4.002, 6.003, 3.098], [0.0, 0.0, 4.406], [0.0, 4.002, 4.406], [0.0, 8.004, 4.406], [4.002, 12.006, 4.406], [4.002, 4.002, 4.406], [4.002, 8.004, 4.406], [5.997, -0.01, 5.697], [6.005, 3.987, 5.696], [6.003, 8.071, 5.708], [2.01, 11.941, 5.75], [2.026, 4.001, 5.763], [1.979, 7.991, 5.683], [6.086, 1.977, 7.229], [6.03, 6.026, 7.168], [1.97, 6.054, 7.291], [2.084, 1.949, 7.272], [1.835, 9.907, 7.312], [5.944, 10.065, 7.318], [4.057, 6.171, 8.713], [-0.067, 6.07, 8.817], [0.082, 1.87, 8.791], [3.874, 9.914, 8.81], [4.196, 1.912, 8.978], [7.87, 9.988, 8.951], [0.102, 3.96, 9.86], [4.205, 4.165, 9.873], [3.271, 11.605, 10.297], [7.359, 8.028, 10.331], [4.25, 8.044, 10.294], [0.217, 11.934, 10.37], [5.565, 1.168, 10.893], [1.803, 7.419, 10.94], [2.273, 4.153, 11.264], [6.131, 4.232, 11.402], [1.934, 0.092, 12.275], [0.254, 3.668, 12.383], [5.692, 8.058, 12.355], [7.002, 0.212, 12.597], [0.438, 8.198, 12.683], [4.405, 10.694, 12.59], [1.701, 5.881, 12.656], [4.354, 5.23, 12.63], [3.175, 8.03, 12.71], [7.01, 5.953, 12.704], [4.064, 0.866, 13.136], [6.77, 10.001, 12.85], [5.581, 2.684, 12.999], [1.998, 10.008, 12.937], [0.593, 1.672, 13.276], [2.881, 2.874, 13.052], [7.016, 4.223, 14.787], [5.65, 6.493, 14.765], [3.042, 6.458, 14.795], [3.056, 11.253, 14.856], [1.707, 1.678, 15.279], [4.338, 4.158, 14.886], [0.347, 6.541, 14.829], [4.352, 1.636, 15.28], [7.027, 8.855, 14.883], [4.425, 8.916, 14.845], [5.729, 11.258, 14.882], [7.013, 1.642, 15.11], [1.73, 8.831, 14.92], [1.623, 4.217, 14.861], [0.375, 11.293, 14.871], [4.377, 10.367, 17.002], [5.729, 0.61, 17.134], [3.014, 3.262, 16.975], [4.365, 5.664, 16.988], [5.697, 7.984, 16.975], [7.05, 10.367, 16.963], [8.357, 0.602, 17.129], [5.71, 3.258, 16.943], [7.015, 5.681, 16.957], [0.364, 7.992, 17.026], [1.714, 10.368, 16.998], [3.033, 0.589, 17.169], [0.337, 3.252, 16.903], [1.692, 5.69, 16.978], [3.065, 7.982, 16.989], [5.711, 11.073, 19.159], [7.04, 1.551, 19.224], [4.367, 4.154, 19.084], [5.7, 6.386, 19.17], [7.033, 8.775, 19.142], [0.373, 11.071, 19.16], [1.698, 1.548, 19.219], [7.031, 4.155, 19.069], [0.357, 6.382, 19.157], [1.712, 8.771, 19.132], [3.044, 11.056, 19.176], [4.371, 1.553, 19.219], [1.681, 4.159, 19.072], [3.031, 6.382, 19.166], [4.38, 8.77, 19.138], [4.384, 10.296, 21.31], [5.704, 0.565, 21.236], [3.024, 3.117, 21.03], [4.372, 5.491, 21.407], [5.706, 7.954, 21.27], [7.049, 10.308, 21.295], [8.37, 0.564, 21.239], [5.698, 3.124, 21.056], [7.03, 5.481, 21.392], [0.376, 7.962, 21.252], [1.705, 10.302, 21.298], [3.035, 0.563, 21.235], [0.363, 3.123, 21.048], [1.699, 5.488, 21.403], [3.042, 7.96, 21.257], [5.724, 11.174, 23.422], [7.032, 1.657, 23.194], [5.698, 4.028, 23.458], [5.728, 6.564, 23.435], [7.06, 8.829, 23.427], [0.385, 11.176, 23.443], [1.689, 1.625, 23.201], [8.345, 4.026, 23.467], [0.344, 6.562, 23.388], [1.724, 8.825, 23.418], [3.048, 11.161, 23.42], [4.355, 1.664, 23.176], [3.02, 4.02, 23.433], [3.052, 6.562, 23.402], [4.366, 8.803, 23.457]]}, "structure_relaxed_in_r2scan": {"lattice_angstrom": [[8.004, 0.0, 0.0], [0.0, 12.006, 0.0], [3.669, 1.188, 40.06]], "species": ["Ru", "Ru", "Ru", "Ru", "Ru", "Ru", "Ru", "Ru", "Ru", "Ru", "Ru", "Ru", "Ru", "Ru", "Ru", "P", "Ru", "Ru", "P", "Ru", "P", "Ru", "Ru", "Ru", "Ru", "P", "Ru", "Ru", "Ru", "Ru", "Ru", "P", "P", "In", "In", "In", "In", "In", "In", "P", "P", "P", "P", "P", "P", "Ga", "Ga", "Ga", "Ga", "Ga", "Ga", "P", "P", "P", "P", "P", "P", "In", "In", "In", "In", "In", "In", "P", "P", "P", "P", "P", "P", "Ga", "Ga", "Ga", "Ga", "Ga", "Ga", "P", "P", "P", "P", "P", "P", "In", "In", "In", "In", "In", "In", "P", "P", "P", "P", "P", "P", "Ga", "Ga", "Ga", "Ga", "Ga", "Ga", "P", "P", "P", "P", "P", "P", "In", "In", "In", "In", "In", "In", "P", "P", "P", "P", "P", "P", "Ga", "Ga", "Ga", "Ga", "Ga", "Ga", "Ga", "P", "P", "P", "Ru", "Ru", "Ru", "Ru", "Ru", "Ru", "Ru", "Ru", "Ru", "Ru", "P", "P", "Ru", "P", "P", "Ru", "Ru", "Ru", "Ru", "Ru", "Ru", "Ru", "Ru", "Ru", "Ru", "Ru", "Ru", "Ru", "Ru", "Ru", "Ru", "Ru", "Ru", "Ru", "Ru", "Ru", "Ru", "Ru", "Ru", "Ru", "Ru", "Ru", "Ru", "Ru", "Ru", "Ru", "Ru", "Ru", "Ru", "Ru", "Ru", "Ru", "Ru", "Ru", "Ru", "Ru", "Ru", "Ru", "Ru", "Ru", "Ru", "Ru", "Ru", "Ru", "Ru", "Ru", "Ru", "Ru", "Ru", "Ru", "Ru", "Ru", "Ru", "Ru", "Ru", "Ru", "Ru", "Ru", "Ru", "Ru", "Ru", "Ru", "Ru", "Ru", "Ru", "Ru", "Ru", "Ru", "Ru", "Ru", "Ru"], "cartesian_positions_angstrom": [[0.717, 4.338, -14.589], [2.078, 6.844, -14.554], [3.359, 9.149, -14.514], [0.665, 1.808, -14.638], [6.018, 1.769, -14.632], [2.001, 11.608, -14.679], [7.348, 6.754, -14.426], [3.409, 4.386, -14.514], [7.358, 11.549, -14.595], [4.754, 6.778, -14.538], [6.026, 4.294, -14.728], [4.677, 11.575, -14.634], [3.346, 1.801, -14.601], [0.725, 9.147, -14.506], [6.043, 9.191, -14.493], [3.762, 7.065, -12.52], [1.994, 2.831, -12.642], [4.661, 2.68, -12.631], [1.914, 10.542, -12.617], [7.299, 2.843, -12.685], [0.076, 7.769, -12.513], [0.598, 0.527, -12.5], [6.036, 0.389, -12.499], [7.456, 10.082, -12.409], [4.657, 10.11, -12.428], [7.606, 5.083, -12.622], [1.915, 5.489, -12.37], [5.217, 5.211, -12.378], [3.237, 0.447, -12.423], [5.891, 7.863, -12.153], [2.085, 8.409, -11.944], [3.413, 4.128, -11.256], [4.651, 11.74, -10.765], [2.065, 1.775, -10.107], [6.1, 2.074, -10.166], [5.95, 9.433, -9.912], [5.914, 6.236, -9.917], [1.958, 6.407, -9.839], [2.052, 9.575, -9.596], [0.046, 1.997, -8.468], [4.064, 2.026, -8.456], [7.92, 10.016, -8.337], [7.934, 6.022, -8.361], [3.956, 6.064, -8.279], [4.087, 9.953, -8.183], [-0.015, 0.046, -7.06], [0.007, 3.98, -7.079], [-0.055, 8.004, -7.01], [4.046, 12.075, -7.052], [3.985, 3.986, -7.078], [3.97, 7.977, -6.895], [6.02, 0.016, -5.711], [6.0, 3.998, -5.75], [5.992, 8.001, -5.664], [2.011, 12.013, -5.753], [1.995, 3.998, -5.737], [1.936, 8.0, -5.68], [6.003, 10.005, -4.164], [6.003, 2.001, -4.164], [6.003, 6.003, -4.164], [2.001, 10.005, -4.164], [2.001, 2.001, -4.164], [2.001, 6.003, -4.164], [8.004, 10.005, -2.616], [0.0, 2.001, -2.616], [0.0, 6.003, -2.616], [4.002, 10.005, -2.616], [4.002, 2.001, -2.616], [4.002, 6.003, -2.616], [0.0, 0.0, -1.308], [0.0, 4.002, -1.308], [0.0, 8.004, -1.308], [4.002, 12.006, -1.308], [4.002, 4.002, -1.308], [4.002, 8.004, -1.308], [6.003, 0.0, 0.0], [6.003, 4.002, 0.0], [6.003, 8.004, 0.0], [2.001, 12.006, 0.0], [2.001, 4.002, 0.0], [2.001, 8.004, 0.0], [6.003, 10.005, 1.549], [6.003, 2.001, 1.549], [6.003, 6.003, 1.549], [2.001, 10.005, 1.549], [2.001, 2.001, 1.549], [2.001, 6.003, 1.549], [8.004, 10.005, 3.098], [0.0, 2.001, 3.098], [0.0, 6.003, 3.098], [4.002, 10.005, 3.098], [4.002, 2.001, 3.098], [4.002, 6.003, 3.098], [0.0, 0.0, 4.406], [0.0, 4.002, 4.406], [0.0, 8.004, 4.406], [4.002, 12.006, 4.406], [4.002, 4.002, 4.406], [4.002, 8.004, 4.406], [5.996, -0.006, 5.703], [6.003, 3.982, 5.7], [6.003, 8.094, 5.709], [2.007, 11.943, 5.752], [2.026, 4.003, 5.766], [1.979, 8.007, 5.686], [6.092, 1.975, 7.246], [6.02, 6.038, 7.14], [1.977, 6.063, 7.281], [2.1, 1.948, 7.276], [1.824, 9.915, 7.332], [5.945, 10.083, 7.348], [4.063, 6.246, 8.709], [-0.077, 6.07, 8.784], [0.096, 1.848, 8.802], [3.862, 9.945, 8.829], [4.188, 1.953, 8.979], [7.868, 9.977, 8.991], [0.059, 3.964, 9.796], [4.192, 4.206, 9.786], [3.251, 11.574, 10.401], [7.336, 7.969, 10.352], [4.266, 8.106, 10.343], [0.208, 11.925, 10.425], [5.569, 1.211, 10.9], [1.798, 7.364, 10.944], [2.32, 4.173, 11.241], [6.081, 4.29, 11.331], [1.888, 0.153, 12.376], [0.249, 3.714, 12.268], [5.71, 8.064, 12.426], [6.965, 0.228, 12.625], [0.445, 8.133, 12.711], [4.367, 10.74, 12.617], [1.729, 5.873, 12.682], [4.37, 5.291, 12.678], [3.137, 8.044, 12.722], [7.012, 5.937, 12.719], [4.097, 0.938, 13.122], [6.669, 10.041, 12.912], [5.586, 2.767, 12.977], [2.057, 10.047, 12.984], [0.507, 1.776, 13.273], [2.89, 2.936, 13.038], [7.057, 4.215, 14.797], [5.676, 6.467, 14.798], [3.059, 6.46, 14.827], [3.052, 11.259, 14.944], [1.698, 1.637, 15.218], [4.348, 4.171, 14.886], [0.365, 6.512, 14.846], [4.354, 1.632, 15.254], [7.029, 8.855, 14.878], [4.42, 8.9, 14.855], [5.72, 11.279, 14.949], [7.015, 1.611, 15.12], [1.725, 8.842, 14.922], [1.638, 4.208, 14.907], [0.373, 11.301, 14.889], [4.38, 10.346, 17.015], [5.719, 0.621, 17.178], [3.02, 3.231, 16.949], [4.37, 5.642, 16.997], [5.697, 7.987, 16.948], [7.051, 10.362, 16.97], [8.364, 0.6, 17.148], [5.718, 3.233, 16.9], [7.032, 5.663, 16.971], [0.363, 7.99, 17.002], [1.707, 10.37, 17.002], [3.036, 0.604, 17.194], [0.356, 3.216, 16.902], [1.694, 5.673, 16.989], [3.071, 7.983, 16.982], [5.711, 11.062, 19.174], [7.041, 1.559, 19.227], [4.38, 4.135, 19.062], [5.705, 6.384, 19.182], [7.038, 8.758, 19.138], [0.37, 11.066, 19.163], [1.703, 1.565, 19.216], [7.033, 4.137, 19.05], [0.364, 6.386, 19.145], [1.707, 8.762, 19.121], [3.046, 11.051, 19.175], [4.377, 1.561, 19.246], [1.689, 4.138, 19.058], [3.041, 6.374, 19.159], [4.382, 8.76, 19.128], [4.388, 10.277, 21.313], [5.709, 0.559, 21.241], [3.032, 3.112, 21.046], [4.376, 5.47, 21.365], [5.705, 7.938, 21.276], [7.045, 10.284, 21.304], [8.377, 0.557, 21.233], [5.699, 3.115, 21.077], [7.032, 5.459, 21.362], [0.378, 7.946, 21.256], [1.706, 10.285, 21.288], [3.034, 0.555, 21.237], [0.368, 3.126, 21.072], [1.699, 5.459, 21.36], [3.042, 7.936, 21.259], [5.716, 11.141, 23.422], [7.041, 1.654, 23.217], [5.709, 3.995, 23.49], [5.722, 6.523, 23.409], [7.056, 8.806, 23.433], [0.377, 11.156, 23.428], [1.698, 1.626, 23.228], [8.371, 4.005, 23.479], [0.359, 6.524, 23.357], [1.716, 8.804, 23.414], [3.035, 11.149, 23.411], [4.358, 1.664, 23.198], [3.031, 3.98, 23.447], [3.049, 6.518, 23.373], [4.372, 8.779, 23.461]]}}], "notes_on_the_results": {"notes": ["in cells 1, 2 and 4 the two interfaces together are rich in the semiconductor's anions, as the search could choose among a face's endings and add atoms; a real contact with fewer to draw on could have another barrier", "the search could add or remove atoms at the chemical potentials given, as if from a reservoir, and the interface energy includes what that gained; had the two crystals been their only source, with pure elements left over or the alloy's proportions shifted, the same cells would give 0.80 J/m², or less if those elements reacted in turn", "along (001) this ordered alloy is a stack of pure planes, and the search tried only three of each face's four endings, so which parent compound's layer meets the contact, and a surplus of up to a plane, may come from that limit or from only a slight preference"]}, "run_times": ["structure search with the learned potential PET-MAD, 5 runs (98 to 218 atoms): 471 to 1,149 s each on 16 vCPUs (AMD EPYC, Intel Xeon).", "r²SCAN relaxation in our DFT code, 2 runs (98 to 174 atoms): 118 to 539 s each on 16 vCPUs (AMD EPYC).", "r²SCAN single point in our DFT code (98 atoms): 884 s on 16 vCPUs (Intel Xeon).", "r²SCAN relaxation in our DFT code, 2 runs (213 to 218 atoms): 396 to 436 s each on 60 vCPUs (Intel Xeon).", "r²SCAN single point in our DFT code, 3 runs (174 to 218 atoms): 133 to 209 s each on 60 vCPUs (Intel Xeon)."]}